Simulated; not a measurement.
{"formula": "BiInTe2", "space_group": "R3m", "property": "point defect", "of": {"defect": "N on Te's site", "site": ["Te", "3a", 0, 0, 0.4075]}, "method": {"name": "r²SCAN+rVV10 supercell at one k-point, searched from several starting structures in PBEsol, corrected for its size, and set against HSE06's band edges", "program": "VASP 6.6.1, with our DFT code for the band edges and the permittivity, and pydefect 0.10.1 for the correction", "known_error": "Twenty-four acceptors' levels were 0.26 eV from measured ones on average, and mostly too deep; formation energies were 0.5 eV off for Schottky and Frenkel pairs, nearly all in halides, and a like calculation of neutral oxygen vacancies was 0.8 eV off; those tests had no host whose gap r²SCAN closes."}, "caution": "Some of these results are doubtful; see the notes after them.", "values": {"host_band_gap_eV": 0.15, "stable_charges": [0, -1], "transition_levels": [{"charges": "0/-1", "above_valence_band_eV": 0.0, "below_conduction_band_eV": 0.15, "kind": "shallow acceptor"}], "formation_energy_with_fermi_level_at_valence_band_top_eV": {"0": 2.07, "-1": 2.07}, "formation_energy_with_fermi_level_in_mid_gap_eV": 2.0, "growth_for_these_energies": {"favours_the_defect": "most", "chemical_potentials_from_elements_at_0_K_eV": {"N": -1.03, "Te": -0.42}, "in_equilibrium_with": ["the phases into which the crystal would decompose, in its place", "N₂ gas at 1000 K and 1 bar", "solid Bi₂Te₃ from the Materials Project", "solid InTe (structure by analogy)", "solid BiInTe from OQMD"]}}, "structure": {"cell": {"a": 4.412, "c": 24.324}, "sites": [["Bi", "3a", 0, 0, 0], ["In", "3a", 0, 0, 0.1724], ["Te", "3a", 0, 0, 0.4075], ["Te", "3a", 0, 0, 0.5879]], "relaxed_in": "r²SCAN+rVV10", "starting_structure": "a calculated one from the Alexandria database"}, "ground_state": {"method": "r²SCAN+rVV10", "program": "our DFT code", "energy_above_hull_meV_per_atom": 90, "magnetic_order": "none"}, "notes_on_the_results": {"notes": ["The perfect crystal gains by a distortion that a defect or a carrier set off in another calculation, so it is probably unstable at 0 K, and these numbers are for the undistorted form.", "Charges from +1 to −1 were calculated, in a supercell of 48 atoms whose images lie 12.3 Å apart. There, at one mean-value k-point, away from Γ, VASP relaxed ten defect structures with PBEsol, and then, with r²SCAN+rVV10, the best at each charge that the defect held. A relaxation stops, often at its first step in the second functional, once it is predicted to gain under 4 meV more in the first or 8 meV in the second, and that gain is counted. One that runs out of steps may have up to 50 meV left. The size correction (after Kumagai and Oba) uses a static permittivity of 74 to 154 by axis, from our DFT code's perturbation theory with r²SCAN. That functional gives this crystal next to no gap, so the permittivity is a rough one, from a coarse k-mesh that avoids the points of high symmetry. Of two sites it is on the one that is lowest at a charge of −1, by 0.12 eV in PBEsol. Its other charges were started only there, and on another site its levels may differ.", "Aligned by the mean electrostatic potential, HSE06's valence-band top lies 0.08 eV below r²SCAN+rVV10's, and its conduction-band bottom 0.10 eV above r²SCAN+rVV10's, whose bands overlap by 0.03 eV with the supercell's settings. Since its bands meet or nearly do, r²SCAN+rVV10's edges needn't be the same states as HSE06's, so whatever rests on them is rough. Spin–orbit coupling is left out, and may narrow that gap by up to about 1 eV. Unless it is said below, a deep level stays put while those edges move, so its depth changes by that edge's shift.", "The level (0/−1) is shallow: no deeper state of its hole was found by a search that began in PBEsol, and a hydrogen-like model with a calculated band mass of 0.11 free-electron masses binds it by under 0.01 eV.", "At a charge of −1, it has 3 Bi at 2.29 to 2.34 Å and 1 In at 2.33 Å, where Te had 3 Bi at 3.12 Å and 3 In at 3.49 Å (of which 2 In are now 4.42 Å away), and lies 1.1 Å off the site, and one In atom has moved 2.2 Å towards the defect's site.", "These energies put the crystal 90 meV per atom above its competing phases of other formulas, so it is taken as level with them, which narrows the chemical potentials' range or fixes them.", "With the Fermi level at the valence-band top, the formation energy is 4.26 eV at a charge of +1. By these runs that charge is never stable, and in a larger cell the defect may not keep it.", "N₂ is taken as no richer than at 1000 K and 1 bar, and all else is at 0 K. No growth is in equilibrium with so unstable a crystal. Its own atoms' chemical potentials are on average 0.09 eV higher than those that are used, and one element's may be many times that, which would shift the formation energies, but not the levels.", "With so narrow a gap in r²SCAN the bands are far from parabolic, so the band mass is rough, and so is a shallow level's depth. Only the nearest neighbours are listed, so longer bonds may be left out.", "The remaining notes are on the crystal's structure and ground state.", "Another structure of this formula, one built by analogy with a form of TlBiTe₂, in space group R-3m, lies 45 meV per atom below the crystal.", "The ground state's bands, in r²SCAN+rVV10, touch or overlap only slightly, and that functional can close a real gap."]}, "run_times": {"this_property": ["Our DFT code, r²SCAN single point, 2 runs (4 atoms): 5 s (75 k-points) and 28 s (1,728 k-points) on 4 vCPUs (AMD EPYC).", "Our DFT code, r²SCAN single point with band energies, 3 runs (4 atoms): from 10 s (392 k-points, bands at 11 k-points) to 20 s (392 k-points, bands at 181 k-points) on 4 vCPUs, summing to 42 s.", "Our DFT code, r²SCAN single point with band energies (4 atoms, 392 k-points, bands at 612 k-points): 17 s on 16 vCPUs (AMD EPYC).", "Our DFT code, HSE06 single point with band energies, 3 runs (4 atoms, 108 k-points): from 23 s (bands at 3 k-points) to 55 s (bands at 6 k-points) on 16 vCPUs (Intel Xeon), summing to 1.9 min.", "Our DFT code, r²SCAN DFPT permittivity and Born charges with their ground state (4 atoms, 64 k-points): 2.5 min on 4 vCPUs (Intel Xeon).", "Our DFT code, r²SCAN DFPT Γ-point phonons with their ground state (4 atoms, 64 k-points): 5.5 min on 4 vCPUs (Intel Xeon).", "pydefect, finite-size charge corrections, 9 runs: 2 to 3 s each on 4 vCPUs, summing to 20 s.", "Its runs, timed or not, include those on the perfect crystal, and any on an element, but not those behind its hull of competing phases."]}}